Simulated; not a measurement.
{"formula": "Sc4Cu2AgGa", "space_group": "R-3m", "property": "orbital make-up of the electronic states", "method": {"name": "r²SCAN, with Löwdin's projections of the states", "program": "our DFT code", "known_error": "In our tests on 61 crystals, our DFT code and VASP agreed within 0.05 eV on a centre and 1 point on a share nine times in ten, but another choice of orbitals often changes a share by 10 to 60% of itself, and typically moves a centre by 0.1 eV, or by 0.3 for an early metal's d and 0.7 for a metal's p."}, "notes": ["Our DFT code projects the states on free atoms' orbitals, made orthogonal by Löwdin's method, and our own script averages over energy, so counts and shares are approximate.", "A shell's centre is the mean energy of the middle 80% of its filled states, over all its element's atoms, and its marks are the means around their 10% and 90% points. Its count includes its share of the bonds, so a formally empty shell has one too.", "Energies are from the Fermi level, and states are counted down to −12 eV, or −17 for Sc 3d, Ga 4s and Ga 4p. A shell may have gaps between its marks, so its centre is a mean and needn't be a level. Weight in a distant band can pull a mark far out, and the centre too.", "Densities of states are of both spins, and are converged to about 5%, except beside narrow peaks and in dips. Those at the Fermi level are averaged over about 0.1 eV, so beside a steep edge they take in its tail.", "The rest of the states lies in shells that aren't named, such as most elements' outer s, or in no orbital, as between the atoms. Most metals' empty p shells aren't projected on, so their neighbours' counts and shares take in part of that weight.", "The d shell of Sc is wide enough to take in part of the neighbours' states, so its weight in the filled states and at the Fermi level can be too high."], "values": {"filled_shells": {"Sc 3d": {"electrons_per_atom": 1.9, "centre_eV": -1.84, "lower_mark_eV": -4.8, "upper_mark_eV": -0.2}, "Cu 3d": {"electrons_per_atom": 9.7, "centre_eV": -3.19, "lower_mark_eV": -3.5, "upper_mark_eV": -2.7}, "Ag 4d": {"electrons_per_atom": 9.7, "centre_eV": -5.62, "lower_mark_eV": -5.8, "upper_mark_eV": -5.0}, "Ga 4s": {"electrons_per_atom": 1.3, "centre_eV": -6.65, "lower_mark_eV": -7.8, "upper_mark_eV": -3.3}, "Ga 4p": {"electrons_per_atom": 2.9, "centre_eV": -2.27, "lower_mark_eV": -4.6, "upper_mark_eV": -0.7}}, "states_at_the_fermi_level_per_eV_per_atom": 0.67, "mean_states_per_eV_per_atom_in_ranges_from_the_fermi_level": {"−1.5 to 0 eV": 0.6, "−0.3 to 0 eV": 0.69, "0 to 0.3 eV": 0.72, "0 to 1.5 eV": 0.93}, "shares_at_the_fermi_level_percent": {"Sc 3d": 65, "Ga 4p": 7, "Cu 3d": 5, "Ag 4d": 1, "the rest": 21}, "states_at_the_fermi_level_per_eV_per_atom_of_its_element": {"Sc 3d": 0.88, "Cu 3d": 0.14, "Ag 4d": 0.052, "Ga 4s": 0.016, "Ga 4p": 0.37}}, "structure": {"cell": {"a": 4.68, "c": 23.006}, "sites": [["Sc", "6c", 0, 0, 0.1263], ["Sc", "6c", 0, 0, 0.3762], ["Cu", "6c", 0, 0, 0.2499], ["Ag", "3a", 0, 0, 0], ["Ga", "3b", 0, 0, 0.5]], "relaxed_in": "r²SCAN", "starting_structure": "a calculated one from the Alexandria database"}, "ground_state": {"method": "r²SCAN", "program": "our DFT code", "energy_above_hull_meV_per_atom": 24, "magnetic_order": "none"}, "notes_on_the_results": {"notes": ["Within 1.5 eV of the Fermi level the density of states, per eV and atom and averaged over about 0.1 eV, is highest (1.35) at +0.50 eV. It stays above half of that from +0.03 to +0.72 eV. Within 1.5 eV of the Fermi level it is lowest (0.29) at +0.85 eV."]}, "run_times": {"this_property": ["Our DFT code, r²SCAN single point with density of states (8 atoms, 9×9×9 k-mesh, 17×17×17 k-mesh for the density of states): 26 s on 16 vCPUs (AMD EPYC)."]}}